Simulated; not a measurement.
{"formula": "NaZn5", "space_group": "P6/mmm", "property": "Bader charges", "method": {"name": "r²SCAN, with Bader's analysis of the density", "program": "our DFT code", "known_error": "In our tests on over 100 crystals, our DFT code's and VASP's mean charges of an element differed by 0.01 e in the median, and by about 0.3 e at most, in perchlorates, where our DFT code's match a calculation with all the electrons."}, "notes": ["A Bader charge is not an oxidation state: in a salt it's usually smaller, and in an alloy it also counts how the atoms share the space.", "Our own script averages the atoms' charges, and gives any maximum of the density on a bond between two like atoms of a non-metal or metalloid to those atoms.", "Electrons between the atoms, as in an electride, count as an atom's unless the density has a maximum there."], "values": {"mean_charges_e": {"Na": 0.81, "Zn": -0.16}, "mean_basin_volumes_Å3": {"Na": 9.0, "Zn": 18.1}}, "structure": {"cell": {"a": 5.224, "c": 4.222}, "sites": [["Na", "1a", 0, 0, 0], ["Zn", "2c", "1/3", "2/3", 0], ["Zn", "3g", 0.5, 0, 0.5]], "relaxed_in": "r²SCAN", "starting_structure": "a calculated one from the Open Quantum Materials Database"}, "ground_state": {"method": "r²SCAN", "program": "our DFT code", "energy_above_hull_meV_per_atom": 33, "magnetic_order": "none"}, "run_times": {"this_property": ["Our DFT code, r²SCAN single point with Bader charges (6 atoms, 1,200 k-points): 17 s on 4 vCPUs (Intel Xeon)."]}}